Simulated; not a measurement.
{"formula": "Zn4MnO5", "space_group": "P3m1", "property": "Bader charges", "method": {"name": "r²SCAN+U (U = 1.7 eV on Mn), with Bader's analysis of the density", "program": "our DFT code", "known_error": "In our tests on over 100 crystals, our DFT code's and VASP's mean charges of an element differed by 0.01 e in the median, and by about 0.3 e at most, in perchlorates, where our DFT code's match a calculation with all the electrons."}, "notes": ["Sites are numbered by element in the order of the structure's list, and are given only where an element's atoms differ by 0.05 e or more.", "A Bader charge is not an oxidation state: in a salt it's usually smaller, and in an alloy it also counts how the atoms share the space.", "Our own script averages the atoms' charges, and gives any maximum of the density on a bond between two like atoms of a non-metal or metalloid to those atoms.", "The remaining notes are on the crystal's structure and ground state.", "A non-collinear magnetic order, of which none was calculated, may be lower.", "In our tests on oxides of divalent Mn or Ni, the gap in r²SCAN with a U was mostly too narrow, by up to 1.8 eV.", "r²SCAN+U can choose the wrong magnetic order, or give one to a crystal that really has none."], "caution": "The crystal's structure or ground state is in some doubt; see the notes after the results.", "structure": {"cell": {"a": 3.252, "c": 26.411}, "sites": [["Zn", "1a", 0, 0, 0], ["Zn", "1a", 0, 0, 0.1965], ["Zn", "1a", 0, 0, 0.3929], ["Zn", "1a", 0, 0, 0.5893], ["Zn", "1a", 0, 0, 0.7946], ["Zn", "1b", "1/3", "2/3", 0.0982], ["Zn", "1b", "1/3", "2/3", 0.2947], ["Zn", "1b", "1/3", "2/3", 0.4912], ["Mn", "1b", "1/3", "2/3", 0.6917], ["Mn", "1b", "1/3", "2/3", 0.897], ["O", "1a", 0, 0, 0.1216], ["O", "1a", 0, 0, 0.3181], ["O", "1a", 0, 0, 0.5145], ["O", "1a", 0, 0, 0.7201], ["O", "1a", 0, 0, 0.9254], ["O", "1b", "1/3", "2/3", 0.0234], ["O", "1b", "1/3", "2/3", 0.2199], ["O", "1b", "1/3", "2/3", 0.4163], ["O", "1b", "1/3", "2/3", 0.6131], ["O", "1b", "1/3", "2/3", 0.8184]], "relaxed_in": "r²SCAN+U (U = 1.7 eV on Mn)", "starting_structure": "a calculated one from the Materials Project"}, "values": {"mean_charges_e": {"Zn": 1.28, "Mn": 1.43, "O": -1.31}, "charges_of_unlike_sites_e": {"O1": -1.28, "O2": -1.28, "O3": -1.28, "O4": -1.39, "O5": -1.39, "O6": -1.29, "O7": -1.28, "O8": -1.28, "O9": -1.32, "O10": -1.32}, "mean_basin_volumes_Å3": {"Zn": 10.6, "Mn": 11.6, "O": 13.4}}, "ground_state": {"method": "r²SCAN+U", "program": "our DFT code", "energy_above_hull_meV_per_atom": 8, "magnetic_order": "antiferromagnetic"}, "notes_on_the_results": {"notes": ["The remaining notes are on the crystal's structure and ground state.", "In its magnetic order, a distortion shifts atoms by up to 0.05 Å, which is averaged out in the structure that is given."]}, "run_times": {"this_property": ["Our DFT code, r²SCAN+U single point with Bader charges (80 atoms, 72 k-points, spin-polarised): 6.8 min on 32 vCPUs (AMD EPYC)."]}}